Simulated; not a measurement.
{"formula": "Bi3Te2S", "space_group": "P-3m1", "property": "vacancy", "of": {"defect": "Te vacancy", "site": ["Te", "2c", 0, 0, 0.3502], "charge": 0}, "method": {"name": "r²SCAN+rVV10 supercell, relaxed in a fixed cell", "program": "dft", "known_error": "In 25 pure metals the vacancy's energy was 0.3 eV from the measured one on average and up to 1.1 eV off; no alloy or metallic compound was checked, and of magnetic compounds only two oxides, whose O vacancies were 0.3 and 0.9 eV too high."}, "notes": ["It is in a supercell of 84 atoms that repeats every 11.4 Å.", "In the compound the chemical potential of Te is at most its element's, and wherever it is lower, the vacancy costs less by as much.", "An element's sites are numbered in the order in which the structure lists them.", "The values leave out spin–orbit coupling.", "The remaining notes are on the crystal's structure and ground state.", "The ground state's two gaps alone don't show whether spin–orbit coupling has inverted the bands."], "caution": "The crystal's structure or ground state is in some doubt; see the notes after the results.", "structure": {"cell": {"a": 4.317, "c": 24.045}, "sites": [["Bi", "2c", 0, 0, 0.1038], ["Bi", "2d", "1/3", "2/3", 0.2764], ["Bi", "2d", "1/3", "2/3", 0.5354], ["Te", "2c", 0, 0, 0.3502], ["Te", "2d", "1/3", "2/3", 0.8092], ["S", "2d", "1/3", "2/3", 0.0529]], "relaxed_in": "r²SCAN+rVV10", "starting_structure": "a calculated one from the Materials Project"}, "values": {"formation_energy_with_its_atom_put_in_its_element_eV": 1.74, "the_same_with_no_atom_moved_eV": 1.98, "element_as": "trigonal Te (space group P3_121)", "change_of_net_moment_muB": 0.0}, "ground_state": {"method": "r²SCAN+rVV10", "program": "dft", "energy_above_hull_meV_per_atom": 53, "magnetic_order": "none"}, "notes_on_the_results": {"notes": ["Of the sites that DFT relaxed, the cheapest is Te1.", "Relaxing moves the nearest atoms: 3 Bi by 0.23 Å inwards on average.", "A learned potential (PET-OMat) gave DFT its first guesses, and found no other low minimum by pushing the atoms around this vacancy. Also relaxed: Te2 from a pushed guess, 0.21 eV higher (its largest move is Bi's 0.65 Å and its shortest new contact is Bi–Bi at 3.25 Å); Te2 from its first guess, 0.30 eV higher (its largest move is Bi's 0.34 Å).", "The remaining notes are on the crystal's structure and ground state.", "Another structure of this formula, one built by analogy with a form of Bi₃Te₂Se, in space group P-3m1 too but with its atoms arranged differently, lies 48 meV per atom below the crystal.", "The ground state's bands, in r²SCAN+rVV10, touch or overlap only slightly, and that functional can close a real gap."]}, "run_times": {"this_property": ["The learned potential PET-OMat, relaxations of a supercell with a vacancy (83 atoms, 2 defect positions): 49 s on 16 vCPUs (AMD EPYC).", "r²SCAN+rVV10 relaxation in a fixed cell, 5 runs (4 k-points): from 64 s (83 atoms, 6 steps) to 2.1 min (83 atoms, 11 steps) on 16 vCPUs (AMD EPYC), summing to 6.7 min.", "r²SCAN+rVV10 single point, 13 runs: from 24 s (12 atoms, 168 k-points) to 3.5 min (83 atoms, 24 k-points) on 16 vCPUs (AMD EPYC), summing to 20 min.", "r²SCAN+rVV10 single point (12 atoms, 28 k-points): 11 s on 4 vCPUs (AMD EPYC).", "Together these used 7.3 vCPU-hours.", "Its runs, timed or not, include those on the perfect crystal, but not any shared ones behind its element's energy."]}}